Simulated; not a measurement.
{"formula": "BaYCo2O5", "space_group": "Pmma", "property": "surface energy and band edges", "of": {"face": "(0 1 2)", "termination": "half a plane of O, with 2 O at 0.31 Å, 2 O at 0.99 Å, Co at 1.21 Å, Ba2Y2Co2 at 1.32 Å, Co at 1.44 Å, 2 O at 1.65 Å, 2 O at 2.34 Å, 2 O at 2.67 Å and 2 O at 2.99 Å beneath it as cut"}, "method": {"name": "r²SCAN on a slab, with HSE06 for the band edges that are marked so", "program": "dft", "known_error": "Magnets with a gap are untested, and on ten faces of other crystals ionisation energies were on average 0.8 eV too low in r²SCAN and 0.4 eV off in HSE06, and up to 1.7 and 1.1 too low."}, "notes": ["The slab was started in the crystal's magnetic order, and no other was tried at the face.", "The moments are sizes, for each element's outermost atoms, however deep those lie. Each is within a sphere whose radius is about 0.4 of its atom's shortest bond, so a change in that bond at the face changes the value by that alone.", "The cut leaves half of one plane on each side, and a face that ends in a whole plane can have very different values.", "The cut breaks 19.1 Ba–O (2.75 to 3.04 Å), 7.2 Co–O (1.96 to 2.05 Å) and 4.8 Y–O (2.40 Å) bonds per nm², for the two new faces together.", "The slab's atoms weren't shaken in DFT, so any distortion that orders the orbitals at the face may have been missed. In our tests with a U on six faces whose ions have a choice of orbitals, shaking lowered two surface energies, by 12 and 23%.", "The slab is bare and stoichiometric. A learned potential (PET-OMat) chose its cut and starting positions, from which r²SCAN relaxed it, with its middle held. A reconstruction may have been missed.", "The remaining notes are on the crystal's structure and ground state.", "r²SCAN can choose the wrong magnetic order, or give one to a crystal that really has none.", "r²SCAN puts the magnetic metals Cr, Fe and Co too low in energy beside many of their compounds, so this crystal's energy above the hull may be too high."], "caution": "Some of these results are doubtful; see the notes after them.", "values": {"surface_energy_J_per_m2": 0.9, "ionisation_energy_eV": 4.11, "electron_affinity_eV": 3.86, "gap_at_face_eV": 0.24, "tensile_surface_stress_averaged_over_directions_N_per_m": 1.4, "outer_atoms_move_out_from_slab_middle_A": {"O": -0.15}, "moment_within_spheres_of_topmost_atoms_μB": {"Co": 2.21}, "their_moment_within_spheres_in_the_crystal_μB": {"Co": 2.23}}, "structure": {"cell": {"a": 7.797, "b": 3.88, "c": 7.446}, "sites": [["Ba", "2a", 0, 0, 0], ["Y", "2c", 0, 0, 0.5], ["Co", "2f", 0.25, 0.5, 0.2476], ["Co", "2f", 0.25, 0.5, 0.7284], ["O", "2e", 0.25, 0, 0.3125], ["O", "2e", 0.25, 0, 0.6898], ["O", "2f", 0.25, 0.5, 0.0041], ["O", "4j", 0.0041, 0.5, 0.3112]], "relaxed_in": "r²SCAN", "starting_structure": "a measured one from the Crystallography Open Database", "slab": {"atoms": 108, "thickness_A": 16.1, "surface_cell": {"a": 7.8, "b": 10.75, "gamma": 90.0}}}, "ground_state": {"method": "r²SCAN", "program": "dft", "energy_above_hull_meV_per_atom": 29, "magnetic_order": "antiferromagnetic"}, "notes_on_the_results": {"notes": ["Those differ slightly, which adds to the error of any difference between the runs, and can by itself fail a check.", "In r²SCAN+U (U = 2.3 eV on Co) the crystal has a gap of 0.43 eV. Here it's relaxed and cut without the U, which our slabs keep only for closed shells, or for magnets with a clear gap. The slab's d or f electrons may still have settled in other orbitals than the crystal's, which isn't checked directly.", "The remaining notes are on the crystal's structure and ground state.", "Without a U, the gap in r²SCAN of a compound with moments on an open d shell can be several times too narrow."]}, "run_times": {"this_property": ["The learned potential PET-OMat, first guess at the structure, which DFT may not use (36 atoms): 8 s on 4 vCPUs (Intel Xeon).", "The learned potential PET-OMat, screening and relaxations of candidate slabs, 4 runs: from 1.8 min (at most 96 atoms, 1 face) to 8.0 min (at most 200 atoms, 7 faces) on 16 vCPUs (Intel Xeon), summing to 16 min.", "r²SCAN single point, with its SCF unconverged (108 atoms, 16 k-points, spin-polarised, cell with vacuum): 2.1 h on 16 vCPUs (Intel Xeon).", "r²SCAN single point, with its SCF unconverged, 2 runs (108 atoms, 49 k-points, spin-polarised, cell with vacuum): 2.3 to 2.7 h each on 32 vCPUs (Intel Xeon).", "r²SCAN single point (108 atoms, 16 k-points, spin-polarised, cell with vacuum): 4.0 h on 32 vCPUs (Intel Xeon).", "r²SCAN single point, 14 runs (spin-polarised): from 60 s (36 atoms, 80 k-points) to 64 min (108 atoms, 42 k-points, cell with vacuum) on 16 vCPUs, summing to 3.6 h.", "r²SCAN single point, out of memory (108 atoms, 49 k-points, spin-polarised, cell with vacuum): 4 s on 32 vCPUs (Intel Xeon).", "r²SCAN relaxation in a fixed cell, 4 runs (9 k-points, spin-polarised, cell with vacuum): from 3.6 min (108 atoms, 8 steps) to 11 min (72 atoms, 9 steps) on 16 vCPUs, summing to 28 min.", "r²SCAN single point with band energies, 4 runs (spin-polarised): from 29 s (36 atoms, 3×3×3 k-mesh, bands at 1 k-point) to 14 min (108 atoms, 12 k-points, bands at 14 k-points, cell with vacuum) on 16 vCPUs, summing to 21 min.", "HSE06 single point with band energies (36 atoms, 3×3×3 k-mesh, bands at 2 k-points, spin-polarised): 2.7 min on 32 vCPUs (Intel Xeon).", "HSE06 single point, 2 runs (72 atoms, 6 k-points, spin-polarised, cell with vacuum): 34 to 47 min each on 16 vCPUs (Intel Xeon).", "Together these used 416 vCPU-hours.", "These runs were for 4 cuts of its faces together."]}}